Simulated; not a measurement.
{"formula": "AcMgTlH", "space_group": "P4/nmm", "property": "relaxed structure and formation energy", "method": {"name": "r²SCAN", "program": "our DFT code", "known_error": "On compounds other than oxides and halides in our tests, it missed measured formation enthalpies by 0.06 eV per atom and volumes by 1.6% on average."}, "notes": ["A learned potential took the relaxation's first steps, and DFT finished it. No distortion of lower symmetry was looked for, except any that an order of spins or orbitals brings, so the crystal may be unstable against one.", "The values with spin–orbit coupling rest on a further run, with no atom moved. All the others leave it out. In our tests on six compounds, our DFT code and VASP differed by 0.01 eV per atom on average in the coupling's effect on the formation energy.", "The hull is built from a list of measured and predicted phases of these elements, in the same method. Most of those were relaxed by a learned potential and then loosely by DFT, which in a few left the potential's cell as it was.", "Without spin–orbit coupling, which lowers free atoms of Tl, Pb, Bi and Po, the cohesive energy is too high.", "The states at the Fermi level are averaged over about 0.1 eV.", "The formation energy leaves out zero-point energy, which matters with so much hydrogen.", "The formation energy is relative to fcc Ac, hcp Mg, hcp Tl and H₂ molecules.", "Our list of phases has no other structure of this formula, so none was compared.", "Actinium has no stable isotope, so this crystal is radioactive."], "values": {"formation_energy_eV_per_atom": -0.507, "energy_above_hull_meV_per_atom": 0, "cohesive_energy_eV_per_atom": 2.92, "band_gap_eV": 0.0, "states_at_fermi_level_per_eV_per_atom": 0.39, "unenhanced_sommerfeld_coefficient_mJ_per_K2_per_mol_of_atoms": 0.93, "density_g_per_cm3": 8.16, "volume_Å3_per_atom": 23.24, "magnetic_order": "none", "formation_energy_with_spin_orbit_eV_per_atom": -0.547, "band_gap_with_spin_orbit_eV": 0.0, "states_at_fermi_level_with_spin_orbit_per_eV_per_atom": 0.39, "dimensions_of_bonding": 3, "is_polar": false, "nearest_neighbours_Å": {"Ac–H": 2.62, "Mg–Tl": 2.95}, "neighbours": {"Ac": "4 H at 2.62 Å, 5 Tl (4 at 3.51 and 1 at 3.75 Å), 4 Mg at 3.88 Å and 4 Ac at 4.09 Å", "Mg": "4 Tl at 2.95 Å and 4 Mg at 3.27 Å", "Tl": "4 Mg at 2.95 Å and 4 Ac at 3.51 Å", "H": "4 Ac at 2.62 Å [HAc₄ tetrahedron, angles 103 to 124°]"}, "lowest_mixture_of_other_formulas": [{"formula": "Ac3Mg4Tl4", "space_group": "Immm", "share_of_atoms": 0.458, "formation_energy_eV_per_atom": -0.423, "structure_is_from": "Alexandria"}, {"formula": "AcH3", "space_group": "Fm-3m", "share_of_atoms": 0.333, "formation_energy_eV_per_atom": -0.675, "structure_is_from": "the Materials Project"}, {"formula": "AcMg2Tl2", "space_group": "I4/mmm", "share_of_atoms": 0.208, "formation_energy_eV_per_atom": -0.366, "structure_is_from": "OQMD"}], "energy_above_that_mixture_meV_per_atom": -13}, "structure": {"origin_choice": 2, "cell": {"a": 4.621, "c": 8.706}, "sites": [["Ac", "2c", 0.25, 0.25, 0.3585], ["Mg", "2a", 0.75, 0.25, 0], ["Tl", "2c", 0.25, 0.25, 0.7892], ["H", "2b", 0.75, 0.25, 0.5]], "relaxed_in": "r²SCAN", "before_relaxation": {"source": "a calculated one from the Alexandria database", "space_group": "P4/nmm", "origin_choice": 2, "cell": {"a": 4.651, "c": 8.6}, "sites": [["Ac", "2c", 0.25, 0.25, 0.3602], ["Mg", "2a", 0.75, 0.25, 0], ["Tl", "2c", 0.25, 0.25, 0.7839], ["H", "2b", 0.75, 0.25, 0.5]]}}, "notes_on_the_results": {"notes": ["Through its 4 H, Ac shares edges with 4 Ac, and corners with 4 Ac (Ac–H–Ac 124°). That count leaves out Mg and Tl.", "The relaxed crystal is itself among the listed phases, one from Alexandria.", "No lower state came from starting with parallel or opposed spins."]}, "run_times": {"relaxation_and_ground_state": ["The learned potential PET-MAD, first guess at the structure, which DFT may not use (8 atoms): 13 s on 4 vCPUs (AMD EPYC).", "Our DFT code, r²SCAN single point, 9 runs: from 11 s (8 atoms, 196 k-points, light settings) to 3.0 min (16 atoms, 98 k-points, spin-polarised, light settings) on 4 vCPUs (Intel Xeon), summing to 9.3 min.", "Our DFT code, r²SCAN single point, 2 runs (16 atoms, 96 k-points, spin-polarised, light settings): 28 to 30 s each on 16 vCPUs (Intel Xeon).", "Our DFT code, r²SCAN relaxation (8 atoms, 192 k-points, 6 steps): 76 s on 4 vCPUs (Intel Xeon).", "Our DFT code, r²SCAN single point with band energies (8 atoms, 216 k-points, bands at 126 k-points): 26 s on 4 vCPUs (Intel Xeon).", "Our DFT code, r²SCAN single point with density of states (8 atoms, 128 k-points, 1,024-point k-mesh for the density of states): 22 s on 4 vCPUs (Intel Xeon).", "Our DFT code, r²SCAN+SOC single point with density of states (8 atoms, 128 k-points, 1,024-point k-mesh for the density of states): 83 s on 16 vCPUs (Intel Xeon).", "Together these used 84 vCPU-minutes."]}}